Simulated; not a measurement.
{"formula": "GdRh2Si2", "space_group": "I4/mmm", "property": "formation and cohesive energy", "units": {"formation energy": "eV per atom", "cohesive energy": "eV per atom"}, "notes": ["These energies are for 0 K, without zero-point motion, and without spin–orbit coupling unless their method names it.", "The starting structure is a calculated one from the Materials Project, with 5 atoms in the primitive cell.", "Each ground state has the lowest of a few collinear magnetic orders, which needn't be the real crystal's.", "A method without structure_from relaxed the crystal itself. Its time sums all of its runs on this crystal, with any search of magnetic orders. A method with structure_from starts from that ground state, whose runs its time leaves out, and so does one with relaxed_again_from, which then relaxes the crystal by its own method. Runs on elements and free atoms, which many crystals share, are mostly left out too. Machines differ, so like runs' times can differ severalfold. K-points are counted before symmetry."], "calculated": {"the local density approximation": [{"method": "LDA", "program": "our DFT code", "notes": ["Its PAW files were made for PBE, and in tests two programs' LDA formation energies typically differed by 0.01 eV per atom, and by 0.02 in oxides."], "values": {"formation energy": -1.175}, "magnetic_order": "antiferromagnetic", "vCPU_hours": 0.26, "longest_run": "Our DFT code, LDA single point with band energies (10 atoms, 600 k-points, bands at 149 k-points, spin-polarised): 22 s on 16 vCPUs (AMD EPYC)", "notes_on_the_results": {"notes": ["Its formation energy is from hcp Gd (space group P6_3/mmc, antiferromagnetic in LDA, unlike the real metal), fcc Rh (space group Fm-3m) and Si (space group Fd-3m)."]}}], "GGAs": [{"method": "AM05", "program": "VASP 6.6.1", "values": {"formation energy": -1.179}, "magnetic_order": "antiferromagnetic", "notes_on_the_results": {"notes": ["Its formation energy is from hcp Gd (space group P6_3/mmc, antiferromagnetic in AM05, unlike the real metal), fcc Rh (space group Fm-3m) and Si (space group Fd-3m)."]}}, {"method": "BLYP", "program": "our DFT code", "values": {"formation energy": -0.972}, "magnetic_order": "antiferromagnetic", "vCPU_hours": 0.19, "longest_run": "Our DFT code, BLYP single point with band energies (10 atoms, 486 k-points, bands at 126 k-points, spin-polarised): 25 s on 16 vCPUs (Intel Xeon)", "notes_on_the_results": {"notes": ["Its formation energy is from hcp Gd (space group P6_3/mmc, antiferromagnetic in BLYP, unlike the real metal), fcc Rh (space group Fm-3m) and Si (space group Fd-3m)."]}}, {"method": "PBE", "program": "our DFT code", "values": {"formation energy": -1.112}, "magnetic_order": "antiferromagnetic", "vCPU_hours": 0.19, "longest_run": "Our DFT code, PBE single point with band energies (10 atoms, 576 k-points, bands at 148 k-points, spin-polarised): 22 s on 16 vCPUs (Intel Xeon)", "notes_on_the_results": {"notes": ["Its formation energy is from hcp Gd (space group P6_3/mmc, antiferromagnetic in PBE, unlike the real metal), fcc Rh (space group Fm-3m) and Si (space group Fd-3m)."]}}, {"method": "PBEsol", "program": "our DFT code", "values": {"formation energy": -1.168}, "magnetic_order": "antiferromagnetic", "vCPU_hours": 0.23, "longest_run": "Our DFT code, PBEsol single point with band energies (10 atoms, 576 k-points, bands at 148 k-points, spin-polarised): 28 s on 16 vCPUs (Intel Xeon)", "notes_on_the_results": {"notes": ["Its formation energy is from hcp Gd (space group P6_3/mmc, antiferromagnetic in PBEsol, unlike the real metal), fcc Rh (space group Fm-3m) and Si (space group Fd-3m)."]}}, {"method": "revPBE", "program": "our DFT code", "values": {"formation energy": -1.095}, "magnetic_order": "antiferromagnetic", "vCPU_hours": 0.23, "longest_run": "Our DFT code, revPBE single point (10 atoms, 288 k-points, spin-polarised, light settings): 24 s on 4 vCPUs (AMD EPYC)"}, {"method": "RPBE", "program": "our DFT code", "values": {"formation energy": -1.087}, "magnetic_order": "antiferromagnetic", "vCPU_hours": 0.21, "longest_run": "Our DFT code, RPBE single point with band energies (10 atoms, 576 k-points, bands at 148 k-points, spin-polarised): 23 s on 16 vCPUs (AMD EPYC)"}], "GGAs with dispersion forces": [{"method": "BEEF-vdW", "program": "VASP 6.6.1", "values": {"formation energy": -1.074}, "magnetic_order": "antiferromagnetic", "notes_on_the_results": {"notes": ["Its formation energy is from hcp Gd (space group P6_3/mmc, antiferromagnetic in BEEF-vdW, unlike the real metal), fcc Rh (space group Fm-3m) and Si (space group Fd-3m)."]}}, {"method": "optB86b-vdW", "program": "VASP 6.6.1", "values": {"formation energy": -1.103}, "magnetic_order": "antiferromagnetic", "notes_on_the_results": {"notes": ["Its formation energy is from hcp Gd (space group P6_3/mmc, antiferromagnetic in optB86b-vdW, unlike the real metal), fcc Rh (space group Fm-3m) and Si (space group Fd-3m)."]}}, {"method": "optB88-vdW", "program": "VASP 6.6.1", "values": {"formation energy": -1.054}, "magnetic_order": "antiferromagnetic", "notes_on_the_results": {"notes": ["Its formation energy is from hcp Gd (space group P6_3/mmc, antiferromagnetic in optB88-vdW, unlike the real metal), fcc Rh (space group Fm-3m) and Si (space group Fd-3m)."]}}, {"method": "PBE+D3", "program": "our DFT code", "values": {"formation energy": -1.173}, "magnetic_order": "antiferromagnetic", "vCPU_hours": 0.16, "longest_run": "Our DFT code, PBE+D3 single point with band energies (10 atoms, 576 k-points, bands at 148 k-points, spin-polarised): 15 s on 16 vCPUs (AMD EPYC)", "notes_on_the_results": {"notes": ["Its formation energy is from hcp Gd (space group P6_3/mmc, antiferromagnetic in PBE+D3, unlike the real metal), fcc Rh (space group Fm-3m) and Si (space group Fd-3m)."]}}, {"method": "rev-vdW-DF2", "program": "VASP 6.6.1", "values": {"formation energy": -1.098}, "magnetic_order": "antiferromagnetic", "notes_on_the_results": {"notes": ["Its formation energy is from hcp Gd (space group P6_3/mmc, antiferromagnetic in rev-vdW-DF2, unlike the real metal), fcc Rh (space group Fm-3m) and Si (space group Fd-3m)."]}}, {"method": "revPBE+D3", "program": "our DFT code", "values": {"formation energy": -1.207}, "magnetic_order": "antiferromagnetic", "vCPU_hours": 0.31, "longest_run": "Our DFT code, revPBE+D3 single point with band energies (10 atoms, 576 k-points, bands at 148 k-points, spin-polarised): 25 s on 16 vCPUs (AMD EPYC)", "notes_on_the_results": {"notes": ["Its formation energy is from hcp Gd (space group P6_3/mmc, antiferromagnetic in revPBE+D3, unlike the real metal), fcc Rh (space group Fm-3m) and Si (space group Fd-3m)."]}}, {"method": "rVV10", "program": "VASP 6.6.1", "values": {"formation energy": -1.014}, "magnetic_order": "antiferromagnetic", "notes_on_the_results": {"notes": ["Its formation energy is from hcp Gd (space group P6_3/mmc, antiferromagnetic in rVV10, unlike the real metal), fcc Rh (space group Fm-3m) and Si (space group Fd-3m)."]}}, {"method": "vdW-DF-cx", "program": "VASP 6.6.1", "values": {"formation energy": -1.131}, "magnetic_order": "antiferromagnetic", "notes_on_the_results": {"notes": ["Its formation energy is from hcp Gd (space group P6_3/mmc, antiferromagnetic in vdW-DF-cx, unlike the real metal), fcc Rh (space group Fm-3m) and Si (space group Fd-3m)."]}}, {"method": "vdW-DF2", "program": "VASP 6.6.1", "values": {"formation energy": -0.881}, "magnetic_order": "antiferromagnetic", "notes_on_the_results": {"notes": ["Its formation energy is from hcp Gd (space group P6_3/mmc, antiferromagnetic in vdW-DF2, unlike the real metal), fcc Rh (space group Fm-3m) and Si (space group Fd-3m)."]}}, {"method": "vdW-DF3-opt2", "program": "VASP 6.6.1", "values": {"formation energy": -1.103}, "magnetic_order": "antiferromagnetic", "notes_on_the_results": {"notes": ["Its formation energy is from hcp Gd (space group P6_3/mmc, antiferromagnetic in vdW-DF3-opt2, unlike the real metal), fcc Rh (space group Fm-3m) and Si (space group Fd-3m)."]}}], "meta-GGAs": [{"method": "LAK", "program": "VASP 6.6.1", "values": {"formation energy": -1.083}, "magnetic_order": "antiferromagnetic"}, {"method": "r²SCAN", "program": "our DFT code", "values": {"formation energy": -1.169, "cohesive energy": 6.02}, "magnetic_order": "antiferromagnetic", "vCPU_hours": 0.34, "longest_run": "Our DFT code, r²SCAN relaxation (10 atoms, 576 k-points, spin-polarised, 4 steps): 19 s on 16 vCPUs (AMD EPYC)"}, {"method": "r²SCAN", "program": "VASP 6.6.1", "values": {"formation energy": -1.168, "cohesive energy": 6.01}, "magnetic_order": "antiferromagnetic"}, {"method": "r²SCAN+D3", "program": "our DFT code", "values": {"formation energy": -1.199}, "magnetic_order": "antiferromagnetic", "vCPU_hours": 0.47, "longest_run": "Our DFT code, r²SCAN+D3 single point (10 atoms, 576 k-points, spin-polarised): 36 s on 16 vCPUs (Intel Xeon)"}, {"method": "r²SCAN+D4", "program": "our DFT code", "values": {"formation energy": -1.182}, "magnetic_order": "antiferromagnetic", "vCPU_hours": 0.39, "longest_run": "Our DFT code, r²SCAN+D4 single point with band energies (10 atoms, 576 k-points, bands at 148 k-points, spin-polarised): 29 s on 16 vCPUs (Intel Xeon)"}, {"method": "r²SCAN+rVV10", "program": "our DFT code", "values": {"formation energy": -1.176, "cohesive energy": 6.29}, "magnetic_order": "antiferromagnetic", "vCPU_hours": 0.45, "longest_run": "Our DFT code, r²SCAN+rVV10 single point with band energies (10 atoms, 576 k-points, bands at 148 k-points, spin-polarised): 35 s on 16 vCPUs (Intel Xeon)"}], "hybrid functionals": [{"method": "B3LYP", "program": "our DFT code", "values": {"formation energy": -1.161}, "magnetic_order": "antiferromagnetic, undecided", "vCPU_hours": 11, "longest_run": "Our DFT code, B3LYP relaxation (10 atoms, 108 k-points, spin-polarised, 5 steps): 16 min on 16 vCPUs (Intel Xeon)"}, {"method": "HSE06", "program": "our DFT code", "values": {"formation energy": -1.299}, "magnetic_order": "antiferromagnetic, undecided", "vCPU_hours": 6.1, "longest_run": "Our DFT code, HSE06 relaxation (10 atoms, 108 k-points, spin-polarised, 5 steps): 13 min on 16 vCPUs (Intel Xeon)"}, {"method": "HSE06+D3", "program": "our DFT code", "values": {"formation energy": -1.389}, "magnetic_order": "antiferromagnetic, undecided", "vCPU_hours": 4.8, "longest_run": "Our DFT code, HSE06+D3 relaxation (10 atoms, 108 k-points, spin-polarised, 5 steps): 4.2 min on 16 vCPUs (AMD EPYC)"}, {"method": "HSEsol", "program": "our DFT code", "values": {"formation energy": -1.337}, "magnetic_order": "antiferromagnetic, undecided", "vCPU_hours": 5.8, "longest_run": "Our DFT code, HSEsol relaxation (10 atoms, 108 k-points, spin-polarised, 7 steps): 8.4 min on 16 vCPUs (Intel Xeon)"}, {"method": "PBE0", "program": "our DFT code", "values": {"formation energy": -1.323}, "magnetic_order": "antiferromagnetic, undecided", "vCPU_hours": 6.7, "longest_run": "Our DFT code, PBE0 relaxation (10 atoms, 108 k-points, spin-polarised, 5 steps): 10 min on 16 vCPUs (Intel Xeon)"}, {"method": "r²SCAN0", "program": "our DFT code", "values": {"formation energy": -1.383}, "magnetic_order": "antiferromagnetic, undecided", "vCPU_hours": 6.9, "longest_run": "Our DFT code, r²SCAN0 single point (10 atoms, 108 k-points, spin-polarised): 5.5 min on 16 vCPUs (Intel Xeon)", "notes_on_the_results": {"notes": ["Its formation energy is from hcp Gd (space group P6_3/mmc, antiferromagnetic in the lowest state that our search found in r²SCAN0, unlike the real metal), fcc Rh (space group Fm-3m) and Si (space group Fd-3m)."]}}, {"method": "r²SCANh", "program": "our DFT code", "values": {"formation energy": -1.256}, "magnetic_order": "antiferromagnetic, undecided", "vCPU_hours": 5.3, "longest_run": "Our DFT code, r²SCANh relaxation (10 atoms, 108 k-points, spin-polarised, 5 steps): 8.1 min on 16 vCPUs (Intel Xeon)"}]}, "without_a_value": [{"methods": ["SCAN in VASP"], "why": "Our set-up doesn't run it."}, {"methods": ["revTPSS in VASP"], "why": "Our set-up doesn't run it."}, {"methods": ["MS2 in VASP"], "why": "Our set-up doesn't run it."}, {"methods": ["OFR2 in VASP"], "why": "Our set-up doesn't run it."}]}